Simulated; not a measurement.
{"formula": "UAm6O12", "space_group": "R-3", "property": "band gap", "method": {"name": "HSE06, without phonons or spin–orbit coupling", "program": "dft"}, "notes": ["HSE06 exaggerates a metal's splitting of the spins, and can make a half-metal of one that really has no such gap, or no moments.", "The calculation keeps the crystal's symmetry, so it could miss a gap that needs orbitals or charges to order, or atoms to pair.", "The remaining notes are on the crystal's structure and ground state.", "Nearly all the compounds of Am from which the hull is built are copies of like elements' compounds, so a missing competing phase is likelier than usual.", "A partly filled 5f shell has several states in r²SCAN, and a calculation can end in one that is up to 0.1 eV per atom above the lowest, with another gap and another ranking of the magnetic orders. In our tests against measurement, r²SCAN bound trivalent americium too weakly, by about 0.8 eV for each Am atom, and tetravalent by 0.4. So it can make americium divalent where it really isn't.", "The ground state's moments on uranium and americium are the spins alone, without the orbital moments that spin–orbit coupling brings. The real moments on uranium and americium, and their order, may be quite different, or they may vanish.", "r²SCAN can give a metal moments that are too large, or that the real one lacks, and can choose the wrong order."], "caution": "Some of these results are doubtful; see the notes after them.", "values": {"band_gap_eV": 0.0, "gap_of_one_spin_eV": 5.59}, "structure": {"cell": {"a": 10.16, "c": 9.651}, "sites": [["U", "3a", 0, 0, 0], ["Am", "18f", 0.0455, 0.2548, 0.6513], ["O", "18f", 0.0324, 0.2238, 0.4], ["O", "18f", 0.0404, 0.2023, 0.8914]], "relaxed_in": "r²SCAN", "starting_structure": "a guess, made by putting other elements into another crystal's structure, with its cell estimated from like compounds, by learned potentials and a fit to DFT's volumes"}, "ground_state": {"method": "r²SCAN", "program": "dft", "energy_above_hull_meV_per_atom": 0, "band_gap_eV": 0.0, "band_gap_with_spin_orbit_eV": 0.0, "magnetic_order": "ferromagnetic"}, "notes_on_the_results": {"notes": ["It is a half-metal in HSE06: the minority spin has a gap of 5.59 eV, with the Fermi level about 2.4 eV above the gap's lower edge.", "HSE06's state is the lower of two that were found with the d or f orbitals filled differently, by 6 meV per atom.", "In r²SCAN it is a half-metal too.", "The remaining notes are on the crystal's structure and ground state.", "r²SCAN puts the filled 5f levels of uranium and americium too high and the empty ones too low, which can close a gap, and then makes its magnetic order unreliable. Such salts are usually insulators, so the real crystal may well have a gap."], "on_the_method": {"known_error": "In our tests HSE06 and r²SCAN disagreed on which magnets are half-metals, as on Co₂MnSi and Co₂FeSi, and we have no test of one spin's gap against measurement."}}, "run_times": {"this_property": ["HSE06 single point with band energies, 2 runs (19 atoms, 54 k-points, bands at 13 k-points, spin-polarised): 7.7 to 9.2 min each on 16 vCPUs (AMD EPYC).", "PBEsol+U single point, 2 runs (19 atoms, 3×3×3 k-mesh, spin-polarised): 36 to 64 s each on 4 vCPUs (Intel Xeon).", "PBEsol+U search for the lowest filling of the orbitals (19 atoms, 3×3×3 k-mesh, spin-polarised, light settings): 9.3 min on 4 vCPUs (Intel Xeon).", "Together these used 5.2 vCPU-hours."]}}